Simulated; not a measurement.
{"formula": "Zn2GeSiN4", "space_group": "P2_1", "property": "point defect", "of": {"defect": "Co on Zn's site", "site": ["Zn", "2a", 0.0787, 0, 0.3721]}, "method": {"name": "r²SCAN supercell at one k-point, searched from several starting structures in PBEsol, relaxed in VASP, given its energies by single points in our DFT code, corrected for its size, and set against HSE06's band edges", "program": "VASP 6.6.1 for the supercells' structures, with our DFT code for their energies, our DFT code for the band edges and the permittivity, and pydefect 0.10.1 for the correction", "known_error": "Twenty-nine levels of Ti to Cu, nearly all in tetrahedral semiconductors, were 0.2 eV from measured ones on average, but both in gaps of over 3.5 eV were 0.8 too high; formation energies were 0.5 eV off for Schottky and Frenkel pairs, nearly all in halides, and a like calculation of neutral oxygen vacancies was 0.8 eV off. All those tests but the oxygen vacancies' had VASP's energies for the supercells, and not our DFT code's. The cells weren't relaxed again in our DFT code, which would usually change the energies only slightly. A capture's relaxation and emission peak are more sensitive to that."}, "notes": ["Where Co has a partly filled d or f shell, its levels are less sure, since r²SCAN misplaces such a shell.", "The remaining notes are on the crystal's structure and ground state.", "The gap in r²SCAN is typically 20 to 30% too narrow, by our tests."], "caution": "Some of these results are doubtful; see the notes after them.", "values": {"host_band_gap_eV": 4.16, "stable_charges": [1, 0, -1], "transition_levels": [{"charges": "+1/0", "above_valence_band_eV": 1.2, "below_conduction_band_eV": 2.96}, {"charges": "0/-1", "above_valence_band_eV": 4.04, "below_conduction_band_eV": 0.12}], "formation_energy_with_fermi_level_at_valence_band_top_eV": {"+3": 0.85, "+2": 0.71, "+1": 0.59, "0": 1.78, "-1": 5.82}, "formation_energy_with_fermi_level_in_mid_gap_eV": 1.78, "growth_for_these_energies": {"chemical_potentials_from_elements_at_0_K_eV": {"Co": -0.66, "Zn": 0.0}, "in_equilibrium_with": ["the phases into which the crystal would decompose, in its place", "elemental Ge", "elemental Zn", "solid ZnGeN₂ from the Materials Project", "solid CoZn₁₃ from the Materials Project"]}, "unpaired_electrons": {"+1": 4, "0": 3, "-1": 2}, "capture_of_a_carrier": {"charge_before": 1, "captures": "electron", "zero_phonon_line_eV": 2.96, "relaxation_energy_eV": 0.41, "mean_phonon_energy_meV": 79, "huang_rhys_factor": null, "classical_barrier_to_nonradiative_capture_eV": null, "emission_peak_if_radiative_eV": 2.55, "emission_width_at_300_K_eV": 0.45}}, "structure": {"cell": {"a": 5.343, "b": 5.098, "c": 6.342, "beta": 90.25}, "sites": [["Zn", "2a", 0.0787, 0, 0.3721], ["Zn", "2a", 0.4106, 0.5009, 0.8788], ["Ge", "2a", 0.4245, 0.503, 0.3704], ["Si", "2a", 0.0742, -0.0011, 0.8786], ["N", "2a", 0.0573, 0.3423, 0.9035], ["N", "2a", 0.091, 0.4007, 0.3482], ["N", "2a", 0.3864, 0.8991, 0.8603], ["N", "2a", 0.4361, 0.8653, 0.3879]], "relaxed_in": "r²SCAN", "starting_structure": "a calculated one from the Materials Project"}, "ground_state": {"method": "r²SCAN", "program": "our DFT code", "energy_above_hull_meV_per_atom": 6, "magnetic_order": "none"}, "notes_on_the_results": {"notes": ["Charges from +3 to −1 were calculated, in a supercell of 64 atoms whose images lie 9.7 Å apart. There, at one mean-value k-point, away from Γ, VASP relaxed 26 defect structures with PBEsol, and then, with r²SCAN, the best at each charge that the defect held. A relaxation stops, often at its first step in the second functional, once it is predicted to gain under 4 meV more in the first or 8 meV in the second, and that gain is counted. One that runs out of steps may have up to 50 meV left. The size correction (after Kumagai and Oba) uses a static permittivity of 9.3 to 10.1 by axis. Of two sites it is on the one that is lowest at a charge of +1, by 0.20 eV in PBEsol. Its other charges were started only there, and on another site its levels may differ.", "Aligned by the mean electrostatic potential, HSE06's valence-band top lies 0.68 eV below r²SCAN's, and its conduction-band bottom 0.26 eV above r²SCAN's, whose gap is 3.22 eV with the supercell's settings. Unless it is said below, a deep level stays put while those edges move, so its depth changes by that edge's shift.", "The formation energies and levels are from single points in our DFT code with r²SCAN, at the same k-point, on the structures that VASP relaxed: the perfect cell's and the defect's at charges of +3, +2, +1, 0 and −1. The elements' energies are our DFT code's too, as the chemical potentials are. The structures, the spins, the orbitals that decide which states count and the relaxation that follows a capture are VASP's. So are r²SCAN's own gap and band edges above.", "At a charge of +1, with four unpaired electrons and 78% of the atoms' spin on one Co, it has 4 N at 1.96 to 1.99 Å, where Zn had 4 N at 2.03 to 2.06 Å. At a charge of 0, with three unpaired electrons and 90% of the atoms' spin on one Co, it has 4 N at 2.01 to 2.05 Å, where Zn had 4 N at 2.03 to 2.06 Å. At a charge of −1, with two unpaired electrons and 95% of the atoms' spin on one Co, it has 4 N at 2.07 to 2.12 Å, where Zn had 4 N at 2.03 to 2.06 Å.", "By these energies the crystal can't form from N₂ at 1000 K and 1 bar (−1.03 eV for N), so, of the growths that its competing phases allow, the one that needs the least of that gas is taken, whether or not it is the best. These energies put the crystal 6 meV per atom above its competing phases of other formulas, which is within the functional's error, so it is taken as level with them, which narrows the chemical potentials' range or fixes them.", "At a charge of +1 the defect can capture an electron from the conduction-band bottom, which frees 2.96 eV. The atoms then move, by 0.7 amu^½ Å in mass-weighted distance, and give 0.41 eV to phonons, so the emission peaks at 2.55 eV. Of that relaxation, 0.19 eV is the correction for the cell's size, mostly for the ions' polarisation beyond it. The motion and its forces are only those within the cell. By the forces that set off that motion, the phonons' mean energy is 79 meV. That makes the band 0.42 eV wide at half its height in the cold, and 0.45 eV at 300 K. The classical barrier to capture and the Huang–Rhys factor are too sensitive to the small forces that were left on the initial structure to be given. Any error in HSE06's gap passes into these energies. Stiff modes rule the phonons' mean energy, so a Huang–Rhys factor made from it would be a lower bound. This isn't the light of a transition within Co's own d or f shells, which wasn't calculated. In our tests in GaN, this method's emission peaks were 0.15 to 0.9 eV too low.", "The size correction reaches 1.9 eV, so the energy at a charge of +3 is less sure. The level (0/−1) lies inside r²SCAN's own conduction band, and would leave the gap if it moved with that edge to HSE06's. Only the nearest neighbours are listed, so longer bonds may be left out. HSE06 often makes so wide a gap too narrow, by a few tenths of an eV or, in the widest, by over 2 eV, so levels may lie further from one edge or both than is given, and one just inside the true gap may be missed. The edges' error also passes into the formation energies of charged states, and of those with a shallow or localised carrier."]}, "run_times": {"this_property": ["Our DFT code, r²SCAN single point (16 atoms, 54 k-points): 17 s on 4 vCPUs (Intel Xeon Platinum 8259CL).", "Our DFT code, HSE06 single point with band energies (16 atoms, 36 k-points, bands at 3 k-points): 67 s on 16 vCPUs (Intel Xeon).", "Our DFT code, r²SCAN single point with band energies (16 atoms, 108 k-points, bands at 4 k-points): 25 s on 4 vCPUs (Intel Xeon 6975P-C).", "Our DFT code, r²SCAN DFPT Γ-point phonons, permittivity and Born charges with their ground state (16 atoms, 54 k-points, further k-points of its own for the field's response): 1.7 min on 4 vCPUs (Intel Xeon 6975P-C).", "pydefect, finite-size charge corrections, 31 runs: 2 to 4 s each on 4 vCPUs, summing to 80 s.", "Our DFT code, r²SCAN single point, 6 runs (64 atoms, 1 k-point): from 21 s to 1.7 min (spin-polarised, charged cell) on 4 vCPUs (Intel Xeon), summing to 6.3 min.", "Its runs, timed or not, include those on the perfect crystal, and any on an element, but not those behind its hull of competing phases."]}}